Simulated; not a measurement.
{"formula": "Ba7Sn(BO3)6", "space_group": "R-3", "property": "shifts of the vibrations at Γ with pressure", "method": {"name": "harmonic modes at Γ, from force constants by perturbation theory in r²SCAN, in cells with 2% less and more volume, with the shape and atoms relaxed", "program": "The DFT code, with our own scripts for the modes and their slopes", "known_error": "In our tests on 14 insulators without moments, half of 62 measured slopes, all under 10 cm⁻¹ per GPa, were met within 0.4, and nine in ten within 1.1."}, "notes": ["A Grüneisen parameter is −d ln ν/d ln V, and a slope is that times the frequency over the bulk modulus, both at zero pressure and 0 K.", "In our tests, two codes' Grüneisen parameters differed by up to 0.15 for lines above 170 cm⁻¹, and mostly by up to 0.4 for those from 90 to 150, and none under 90 was compared. For a line near 90 cm⁻¹ that pressure softens fast, they were −5.9 and −4.4.", "Polar modes are taken at their transverse frequencies.", "The values leave out spin–orbit coupling.", "The remaining notes are on the crystal's structure and ground state.", "The gap in r²SCAN is typically 20 to 30% too narrow, by our tests."], "values": {"highest_mode_slope_cm-1_per_GPa": 3.1, "highest_mode_gruneisen_parameter": 0.16, "least_gruneisen_parameter_of_modes_from_50_cm-1": -0.07, "modes": [{"frequency_cm-1": 60, "symmetry": "Eu", "allowed_in": "infrared", "gruneisen_parameter": 0.0, "slope_cm-1_per_GPa": 0.0, "kinetic_energy_and_motion": "Ba 88%"}, {"frequency_cm-1": 64, "symmetry": "Au", "allowed_in": "infrared", "gruneisen_parameter": 2.9, "slope_cm-1_per_GPa": 2.9, "kinetic_energy_and_motion": "Ba 90%"}, {"frequency_cm-1": 64, "symmetry": "Ag", "allowed_in": "Raman", "gruneisen_parameter": 4.1, "slope_cm-1_per_GPa": 4.0, "kinetic_energy_and_motion": "Ba 91%"}, {"frequency_cm-1": 73, "symmetry": "Eg", "allowed_in": "Raman", "gruneisen_parameter": 1.2, "slope_cm-1_per_GPa": 1.4, "kinetic_energy_and_motion": "Ba 97%"}, {"frequency_cm-1": 80, "symmetry": "Eu", "allowed_in": "infrared", "gruneisen_parameter": 0.7, "slope_cm-1_per_GPa": 0.8, "kinetic_energy_and_motion": "Ba 92%"}, {"frequency_cm-1": 80, "symmetry": "Ag", "allowed_in": "Raman", "gruneisen_parameter": 1.3, "slope_cm-1_per_GPa": 1.6, "kinetic_energy_and_motion": "Ba 81%, O 18%"}, {"frequency_cm-1": 88, "symmetry": "Au", "allowed_in": "infrared", "gruneisen_parameter": 2.4, "slope_cm-1_per_GPa": 3.2, "kinetic_energy_and_motion": "Ba 78%, O 16%"}, {"frequency_cm-1": 100, "symmetry": "Ag", "allowed_in": "Raman", "gruneisen_parameter": 1.8, "slope_cm-1_per_GPa": 2.8, "kinetic_energy_and_motion": "Ba 94%"}, {"frequency_cm-1": 100, "symmetry": "Eg", "allowed_in": "Raman", "gruneisen_parameter": 1.7, "slope_cm-1_per_GPa": 2.6, "kinetic_energy_and_motion": "Ba 94%"}, {"frequency_cm-1": 111, "symmetry": "Eu", "allowed_in": "infrared", "gruneisen_parameter": 1.6, "slope_cm-1_per_GPa": 2.7, "kinetic_energy_and_motion": "Ba 65%, O 18%"}, {"frequency_cm-1": 117, "symmetry": "Au", "allowed_in": "infrared", "gruneisen_parameter": 1.1, "slope_cm-1_per_GPa": 1.9, "kinetic_energy_and_motion": "Ba 78%"}, {"frequency_cm-1": 129, "symmetry": "Au", "allowed_in": "infrared", "gruneisen_parameter": 2.3, "slope_cm-1_per_GPa": 4.4, "kinetic_energy_and_motion": "Ba 41%, O 37%, Sn 17%"}, {"frequency_cm-1": 130, "symmetry": "Eg", "allowed_in": "Raman", "gruneisen_parameter": 1.3, "slope_cm-1_per_GPa": 2.5, "kinetic_energy_and_motion": "Ba 92%"}, {"frequency_cm-1": 145, "symmetry": "Ag", "allowed_in": "Raman", "gruneisen_parameter": 2.2, "slope_cm-1_per_GPa": 4.8, "kinetic_energy_and_motion": "O 77%; shifts BO₃ groups"}, {"frequency_cm-1": 146, "symmetry": "Eu", "allowed_in": "infrared", "gruneisen_parameter": 1.5, "slope_cm-1_per_GPa": 3.2, "kinetic_energy_and_motion": "Ba 39%, O 34%, Sn 24%"}, {"frequency_cm-1": 153, "symmetry": "Eg", "allowed_in": "Raman", "gruneisen_parameter": 1.4, "slope_cm-1_per_GPa": 3.2, "kinetic_energy_and_motion": "O 81%; shifts BO₃ groups"}, {"frequency_cm-1": 162, "symmetry": "Eu", "allowed_in": "infrared", "gruneisen_parameter": 2.1, "slope_cm-1_per_GPa": 5.1, "kinetic_energy_and_motion": "O 69%, Ba 21%"}, {"frequency_cm-1": 175, "symmetry": "Au", "allowed_in": "infrared", "gruneisen_parameter": 1.48, "slope_cm-1_per_GPa": 3.9, "kinetic_energy_and_motion": "O 72%, Ba 18%"}, {"frequency_cm-1": 180, "symmetry": "Ag", "allowed_in": "Raman", "gruneisen_parameter": 1.54, "slope_cm-1_per_GPa": 4.2, "kinetic_energy_and_motion": "O 89%"}, {"frequency_cm-1": 185, "symmetry": "Au", "allowed_in": "infrared", "gruneisen_parameter": 1.41, "slope_cm-1_per_GPa": 4.0, "kinetic_energy_and_motion": "O 66%, Sn 18%"}, {"frequency_cm-1": 187, "symmetry": "Eu", "allowed_in": "infrared", "gruneisen_parameter": 1.51, "slope_cm-1_per_GPa": 4.3, "kinetic_energy_and_motion": "O 76%; shifts BO₃ groups"}, {"frequency_cm-1": 195, "symmetry": "Eg", "allowed_in": "Raman", "gruneisen_parameter": 1.63, "slope_cm-1_per_GPa": 4.8, "kinetic_energy_and_motion": "O 93%; turns BO₃ groups"}, {"frequency_cm-1": 200, "symmetry": "Ag", "allowed_in": "Raman", "gruneisen_parameter": 1.49, "slope_cm-1_per_GPa": 4.5, "kinetic_energy_and_motion": "O 84%, Ba 15%; turns BO₃ groups"}, {"frequency_cm-1": 221, "symmetry": "Eu", "allowed_in": "infrared", "gruneisen_parameter": 1.37, "slope_cm-1_per_GPa": 4.6, "kinetic_energy_and_motion": "O 89%; turns BO₃ groups"}, {"frequency_cm-1": 223, "symmetry": "Eg", "allowed_in": "Raman", "gruneisen_parameter": 1.64, "slope_cm-1_per_GPa": 5.5, "kinetic_energy_and_motion": "O 90%; turns BO₃ groups"}, {"frequency_cm-1": 239, "symmetry": "Au", "allowed_in": "infrared", "gruneisen_parameter": 1.56, "slope_cm-1_per_GPa": 5.6, "kinetic_energy_and_motion": "O 75%"}, {"frequency_cm-1": 247, "symmetry": "Eu", "allowed_in": "infrared", "gruneisen_parameter": 2.62, "slope_cm-1_per_GPa": 9.8, "kinetic_energy_and_motion": "O 85%; turns BO₃ groups"}, {"frequency_cm-1": 251, "symmetry": "Au", "allowed_in": "infrared", "gruneisen_parameter": 0.85, "slope_cm-1_per_GPa": 3.2, "kinetic_energy_and_motion": "O 76%, Sn 20%"}, {"frequency_cm-1": 254, "symmetry": "Eg", "allowed_in": "Raman", "gruneisen_parameter": 1.63, "slope_cm-1_per_GPa": 6.3, "kinetic_energy_and_motion": "O 87%; shifts BO₃ groups"}, {"frequency_cm-1": 255, "symmetry": "Ag", "allowed_in": "Raman", "gruneisen_parameter": 1.27, "slope_cm-1_per_GPa": 4.9, "kinetic_energy_and_motion": "O 84%; shifts BO₃ groups"}, {"frequency_cm-1": 262, "symmetry": "Eg", "allowed_in": "Raman", "gruneisen_parameter": 1.7, "slope_cm-1_per_GPa": 6.7, "kinetic_energy_and_motion": "O 87%; shifts BO₃ groups"}, {"frequency_cm-1": 271, "symmetry": "Au", "allowed_in": "infrared", "gruneisen_parameter": 2.09, "slope_cm-1_per_GPa": 8.6, "kinetic_energy_and_motion": "O 84%; turns BO₃ groups"}, {"frequency_cm-1": 290, "symmetry": "Eg", "allowed_in": "Raman", "gruneisen_parameter": 1.14, "slope_cm-1_per_GPa": 5.0, "kinetic_energy_and_motion": "O 93%; turns BO₃ groups"}, {"frequency_cm-1": 293, "symmetry": "Eu", "allowed_in": "infrared", "gruneisen_parameter": 0.78, "slope_cm-1_per_GPa": 3.5, "kinetic_energy_and_motion": "O 78%; shifts BO₃ groups"}, {"frequency_cm-1": 322, "symmetry": "Ag", "allowed_in": "Raman", "gruneisen_parameter": 1.62, "slope_cm-1_per_GPa": 7.9, "kinetic_energy_and_motion": "O 86%"}, {"frequency_cm-1": 331, "symmetry": "Ag", "allowed_in": "Raman", "gruneisen_parameter": 1.15, "slope_cm-1_per_GPa": 5.8, "kinetic_energy_and_motion": "O 92%; turns BO₃ groups"}, {"frequency_cm-1": 333, "symmetry": "Eu", "allowed_in": "infrared", "gruneisen_parameter": 1.01, "slope_cm-1_per_GPa": 5.1, "kinetic_energy_and_motion": "O 65%, Sn 29%"}, {"frequency_cm-1": 337, "symmetry": "Au", "allowed_in": "infrared", "gruneisen_parameter": 1.03, "slope_cm-1_per_GPa": 5.3, "kinetic_energy_and_motion": "O 86%"}, {"frequency_cm-1": 564, "symmetry": "Ag", "allowed_in": "Raman", "gruneisen_parameter": 0.31, "slope_cm-1_per_GPa": 2.6, "kinetic_energy_and_motion": "O 93%; bends BO₃ groups"}, {"frequency_cm-1": 567, "symmetry": "Eu", "allowed_in": "infrared", "gruneisen_parameter": 0.28, "slope_cm-1_per_GPa": 2.4, "kinetic_energy_and_motion": "O 93%; bends BO₃ groups"}, {"frequency_cm-1": 568, "symmetry": "Eg", "allowed_in": "Raman", "gruneisen_parameter": 0.25, "slope_cm-1_per_GPa": 2.1, "kinetic_energy_and_motion": "O 93%; bends BO₃ groups"}, {"frequency_cm-1": 570, "symmetry": "Au", "allowed_in": "infrared", "gruneisen_parameter": 0.27, "slope_cm-1_per_GPa": 2.3, "kinetic_energy_and_motion": "O 93%; bends BO₃ groups"}, {"frequency_cm-1": 605, "symmetry": "Au", "allowed_in": "infrared", "gruneisen_parameter": 0.29, "slope_cm-1_per_GPa": 2.6, "kinetic_energy_and_motion": "O 88%; bends BO₃ groups"}, {"frequency_cm-1": 607, "symmetry": "Eg", "allowed_in": "Raman", "gruneisen_parameter": 0.31, "slope_cm-1_per_GPa": 2.9, "kinetic_energy_and_motion": "O 90%; bends BO₃ groups"}, {"frequency_cm-1": 611, "symmetry": "Ag", "allowed_in": "Raman", "gruneisen_parameter": 0.31, "slope_cm-1_per_GPa": 2.8, "kinetic_energy_and_motion": "O 85%; bends BO₃ groups"}, {"frequency_cm-1": 619, "symmetry": "Eu", "allowed_in": "infrared", "gruneisen_parameter": 0.32, "slope_cm-1_per_GPa": 3.0, "kinetic_energy_and_motion": "O 88%; bends BO₃ groups"}, {"frequency_cm-1": 739, "symmetry": "Eu", "allowed_in": "infrared", "gruneisen_parameter": -0.07, "slope_cm-1_per_GPa": -0.8, "kinetic_energy_and_motion": "B 81%, O 19%; bends BO₃ groups"}, {"frequency_cm-1": 745, "symmetry": "Au", "allowed_in": "infrared", "gruneisen_parameter": -0.04, "slope_cm-1_per_GPa": -0.5, "kinetic_energy_and_motion": "B 79%, O 21%; bends BO₃ groups"}, {"frequency_cm-1": 752, "symmetry": "Eg", "allowed_in": "Raman", "gruneisen_parameter": -0.01, "slope_cm-1_per_GPa": -0.1, "kinetic_energy_and_motion": "B 79%, O 21%; bends BO₃ groups"}, {"frequency_cm-1": 757, "symmetry": "Ag", "allowed_in": "Raman", "gruneisen_parameter": 0.01, "slope_cm-1_per_GPa": 0.1, "kinetic_energy_and_motion": "B 77%, O 23%; bends BO₃ groups"}, {"frequency_cm-1": 908, "symmetry": "Au", "allowed_in": "infrared", "gruneisen_parameter": 0.31, "slope_cm-1_per_GPa": 4.3, "kinetic_energy_and_motion": "O 97%; stretches B–O symmetrically"}, {"frequency_cm-1": 909, "symmetry": "Eg", "allowed_in": "Raman", "gruneisen_parameter": 0.32, "slope_cm-1_per_GPa": 4.4, "kinetic_energy_and_motion": "O 97%; stretches B–O"}, {"frequency_cm-1": 920, "symmetry": "Eu", "allowed_in": "infrared", "gruneisen_parameter": 0.3, "slope_cm-1_per_GPa": 4.2, "kinetic_energy_and_motion": "O 99%; stretches B–O symmetrically"}, {"frequency_cm-1": 931, "symmetry": "Ag", "allowed_in": "Raman", "gruneisen_parameter": 0.27, "slope_cm-1_per_GPa": 3.8, "kinetic_energy_and_motion": "O 100%; stretches B–O symmetrically"}, {"frequency_cm-1": 1131, "symmetry": "Eg", "allowed_in": "Raman", "gruneisen_parameter": 0.48, "slope_cm-1_per_GPa": 8.2, "kinetic_energy_and_motion": "B 72%, O 28%; stretches B–O antisymmetrically"}, {"frequency_cm-1": 1144, "symmetry": "Au", "allowed_in": "infrared", "gruneisen_parameter": 0.46, "slope_cm-1_per_GPa": 8.0, "kinetic_energy_and_motion": "B 73%, O 27%; stretches B–O antisymmetrically"}, {"frequency_cm-1": 1176, "symmetry": "Eu", "allowed_in": "infrared", "gruneisen_parameter": 0.49, "slope_cm-1_per_GPa": 8.8, "kinetic_energy_and_motion": "B 71%, O 29%; stretches B–O antisymmetrically"}, {"frequency_cm-1": 1232, "symmetry": "Ag", "allowed_in": "Raman", "gruneisen_parameter": 0.41, "slope_cm-1_per_GPa": 7.7, "kinetic_energy_and_motion": "B 69%, O 31%; stretches B–O antisymmetrically"}, {"frequency_cm-1": 1295, "symmetry": "Eu", "allowed_in": "infrared", "gruneisen_parameter": 0.18, "slope_cm-1_per_GPa": 3.5, "kinetic_energy_and_motion": "B 75%, O 25%; stretches B–O antisymmetrically"}, {"frequency_cm-1": 1305, "symmetry": "Eg", "allowed_in": "Raman", "gruneisen_parameter": 0.18, "slope_cm-1_per_GPa": 3.6, "kinetic_energy_and_motion": "B 74%, O 26%; stretches B–O antisymmetrically"}, {"frequency_cm-1": 1305, "symmetry": "Ag", "allowed_in": "Raman", "gruneisen_parameter": 0.16, "slope_cm-1_per_GPa": 3.1, "kinetic_energy_and_motion": "B 74%, O 26%; stretches B–O antisymmetrically"}, {"frequency_cm-1": 1316, "symmetry": "Au", "allowed_in": "infrared", "gruneisen_parameter": 0.16, "slope_cm-1_per_GPa": 3.1, "kinetic_energy_and_motion": "B 74%, O 26%; stretches B–O antisymmetrically"}], "bulk_modulus_GPa": 66, "percent_change_of_axes_for_1_percent_of_volume": {"a": 0.45, "c": 0.11}}, "structure": {"cell": {"a": 13.11, "c": 9.603}, "sites": [["Ba", "3a", 0, 0, 0], ["Ba", "18f", 0.0357, 0.4665, 0.3037], ["Sn", "3b", 0, 0, 0.5], ["B", "18f", 0.0571, 0.1913, 0.2518], ["O", "18f", 0.0067, 0.2537, 0.2021], ["O", "18f", 0.0315, 0.1494, 0.3907], ["O", "18f", 0.0383, 0.866, 0.1755]], "relaxed_in": "r²SCAN", "starting_structure": "a measured one from the Crystallography Open Database"}, "ground_state": {"method": "r²SCAN", "program": "dft", "energy_above_hull_meV_per_atom": 0, "magnetic_order": "none"}, "notes_on_the_results": {"notes": ["A separate calculation of its harmonic spectrum, by frozen waves, found no imaginary mode at its own wavevectors."]}, "run_times": {"this_property": ["r²SCAN relaxation in a fixed cell, 5 runs (32 atoms, 100 k-points): from 19 s (3 steps) to 34 s (6 steps) on 16 vCPUs (AMD EPYC), summing to 2.4 min.", "r²SCAN DFPT Γ-point phonons with their ground state, 3 runs (32 atoms, 3×3×3 k-mesh): 49 to 61 s each on 16 vCPUs (AMD EPYC), summing to 2.8 min.", "Together these used 82 vCPU-minutes."]}}